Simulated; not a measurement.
{"fragment": "I", "formula": "I", "covered_by": "CH2CHCH2*, 4 in the cell, or 2.5 a nm²", "face": "IrSi(011)", "about": "Part of a network of reactions for the thermal atomic layer deposition of IrSi on itself. The slab was cut from the crystal at rev-vdW-DF2's lattice (a = 5.556, b = 3.295, c = 6.265 Å), and is 7.4 Å thick, with its lowest 50% of atoms held and Si outermost. In rev-vdW-DF2 it had the lowest surface energy, by only 1 to 3%, of 38 endings of 9 low-index faces that aren't polar, each in its smallest cell, at chemical potentials midway between those of the film's equilibria with its two neighbouring solids. In rev-vdW-DF2's tests of this slab with Cl, CO and an adatom, a finer k-mesh than the energies' moved an energy of adsorption by up to 0.03 eV (1.6%), and more held layers by 0.07 eV (4.1%), where the percentages are of those energies' mean size.", "method": "Plane-wave PAW DFT in our DFT code. rev-vdW-DF2 made the structures and vibrations, from starts that learned potentials proposed, and r²SCAN+rVV10, optB88-vdW and RPBE are single points on those structures. optB88-vdW is close kin to rev-vdW-DF2, so their agreement shows little. RPBE has no dispersion, so it binds large fragments too weakly, to the slab and to each other. A star marks what is adsorbed. Energies are electronic, with no zero-point energy unless they say so. PET-MAD ran with D3 dispersion. The slab is Ir48Si48, with its lowest 48 atoms held, in a cell of 1.57 nm² by 22.5 Å, with a dipole correction. Its k-mesh is 2×2 shifted for structures and 2×2 shifted for energies, which are extrapolated from a Gaussian smearing of 0.2 eV. Each energy had a search for lower electronic states. rev-vdW-DF2's also tested for a magnet, and the other methods have spin only where it found one. In a bond or a structure the slab's atoms are marked (s) and the layer's (l), and z is from the slab's highest atom under the layer alone. Atoms count as bonded within 1.22 times the sum of their covalent radii plus 0.1 Å, and hollows of different stacking aren't told apart. Wavenumbers are with the slab held still, so by the reduced mass the stretch of a bond to one of its atoms is too low, by up to about half where that atom is much the lighter. The layer is held still too, so the stretch of a heavy atom's bond to one of its light atoms can be several times too low. The layer's copies are spectators, and whatever the equation names is added to them. Every structure has that same count, which stay whole on the slab but are arranged anew, and its energy is taken against the layer alone, as its own search arranged it, which needn't be the lowest way. What is added can squeeze the spectators into the rest of a small cell, which can cost more than on a wide face at this coverage. Only a metal atom that is added, bare or in a complex, may bond to spectators, and not if one of its ligands is their like. Any other bond to one counts as another species, and so as another step. Whether such a layer would form, or last at a process's temperature, isn't tested here.", "the_layer_alone_in_rev-vdW-DF2": {"copies_by_their_bonds": {"C to 1 Ir; C to 1 Si (×2)": 4}}, "known_errors": ["Against 9 binding energies of H, O and small molecules on Ru, Rh and Ir, derived from measurements, the mean absolute error was 0.33 eV (29% of the mean size) in rev-vdW-DF2, 0.49 (43%) in r²SCAN+rVV10, 0.33 (29%) in optB88-vdW and 0.29 (25%) in RPBE. In rev-vdW-DF2, all of them were too strong. RPBE's error is mostly that of NH₃ and two alkanes, which it binds too weakly or not at all. In rev-vdW-DF2, 7 differences between them of over 0.2 eV (0.61 on average) were 25% off, and 100% had the right sign. So rev-vdW-DF2 missed our pass mark (0.2 eV and 25%, with differences under 50% off and 85% right in sign). Trends between faces are barely tested. No measured case had a halogen, a precursor or a large ligand, or was on Mo or a compound.", "That check is of clean faces. Among spectators only two values were checked, water's binding among O on Ru and CO's barrier to burning among O on Rh (with 0.44 of a layer, against the measured 0.5), and the mean absolute error was 0.18 eV (20% of the mean size) in rev-vdW-DF2, 0.33 (37%) in r²SCAN+rVV10, 0.18 (21%) in optB88-vdW and 0.27 (30%) in RPBE. These are too few for a pass.", "A lower arrangement may exist. A fragment that is no step's reactant has seldom had such a start.", "Of 161 random states and tops on covered faces, a search twice as long from another seed found one lower by over 0.1 eV for 29 (18%), by 1.12 eV at most, and only a higher one for 25. It found one for 1 of the 2 that had none.", "In 14 random cases with no spin in the narrower cells, VASP's r²SCAN+rVV10 gave the saddles' heights over their two ends within 0.008 eV of this program's on average (1.0% of their mean size), and 0.04 eV at worst."], "search": "The learned potential PET-MAD relaxed 64 starts, and then 32 changes to the lowest. Another learned potential relaxed the lowest again. DFT relaxed 5 of the proposed structures.", "reaction": "I(g) → I*", "its_energy_eV": {"covered": {"rev-vdW-DF2": -2.51, "r²SCAN+rVV10": -2.63, "optB88-vdW": -2.45, "RPBE": -1.6, "range": "1.03 eV, 45% of their mean size (0.18 eV without RPBE)", "signs": "agree"}, "clean": {"rev-vdW-DF2": -2.56, "r²SCAN+rVV10": -2.67, "optB88-vdW": -2.56, "RPBE": -2.14}}, "rise_from_the_clean_face_eV": {"rev-vdW-DF2": 0.04, "r²SCAN+rVV10": 0.05, "optB88-vdW": 0.11, "RPBE": 0.54, "range": "0.50 eV, 270% of their mean size (0.07 eV without RPBE)", "signs": "agree"}, "in_rev-vdW-DF2": {"bonded": "I to 2 Ir and 1 Si", "bonded_on_the_clean_face": "I to 1 Si", "bonds_to_the_slab_Å": {"I1–Ir(s)": [2.76, 2.86], "I1–Si(s)": [3.12]}, "bader_charge_e": -0.14, "work_function_eV": {"the_layer_alone": 4.3, "with_it": 4.31}, "wavenumbers_cm-1": "62 81 116", "to_the_nearest_spectators_Å": ["I1–H(l) 2.84", "I1–H(l) 2.98", "I1–C(l) 3.60"], "structure_Å": "I1 0.00 0.00 1.50; Ir(s) -0.73 0.94 -0.99; Ir(s) 1.32 -1.03 -0.82; Si(s) -2.72 -0.29 0.01; H(l) 2.60 0.73 2.37; H(l) -0.78 -2.88 1.61; C(l) -3.58 -0.21 1.70"}, "run_times": ["a search for a fragment's layers with the learned potential PET-MAD (208 atoms): 10,047 s on 16 vCPUs (AMD EPYC).", "anneals by molecular dynamics, and relaxations with a learned potential, and not DFT (128 atoms): 137 s on one shared H100.", "relaxations with a learned potential, and not DFT, 2 runs (128 to 129 atoms): 2 s each on one shared H100.", "rev-vdW-DF2 relaxation of a slab in our DFT code, 9 runs (128 to 129 atoms): 100 to 244 s each on 16 vCPUs (AMD EPYC, Intel Xeon).", "rev-vdW-DF2 single point on a slab in our DFT code, with a search for lower electronic states, 5 runs (128 to 129 atoms): 30 to 431 s each on 16 vCPUs (AMD EPYC).", "a search for a fragment's poses with the learned potential PET-MAD (97 atoms): 47 s on 16 vCPUs (AMD EPYC).", "a search for a fragment's poses among spectators with the learned potential PET-MAD (129 atoms): 299 s on 16 vCPUs (AMD EPYC).", "r²SCAN+rVV10 single point on a slab in our DFT code, with a search for lower electronic states, 2 runs (128 to 129 atoms): 137 to 140 s each on 16 vCPUs (AMD EPYC).", "optB88-vdW single point on a slab in our DFT code, with a search for lower electronic states, 2 runs (128 to 129 atoms): 45 to 90 s each on 16 vCPUs (AMD EPYC, Intel Xeon).", "RPBE single point on a slab in our DFT code, with a search for lower electronic states, 2 runs (128 to 129 atoms): 25 to 27 s each on 16 vCPUs (AMD EPYC).", "rev-vdW-DF2 force constants of an adsorbate by finite differences in our DFT code (129 atoms): 336 s on 16 vCPUs (Intel Xeon)."]}